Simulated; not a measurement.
{"material": "amorphous SiO₂/largely crystalline HfO₂ with an oxide layer of 50% Dy and 50% Gd", "family": "dipole layers between amorphous silica and largely crystalline hafnia", "design": {"dopant": "Dy", "codopant": "Gd", "share": 50}, "added_cations_1e14_per_cm2": {"Dy": 3.63, "Gd": 3.63}, "method": "Learned potentials made this structure. NEP89 quenched the two films, and PET-MAD relaxed them, and then, with every mass set to 25 u, melted the middle of the stack at 5000 K, held it at 3200 K for 4.5 ps, cooled it to 1400 K in 9 ps and then to 100 K, and relaxed it. r²SCAN in VASP at 420 eV (PAW, Γ point, dipole correction) then relaxed it for up to 12 steps, towards 0.12 eV/Å. Atoms tagged 0 stayed where the potentials put them, and those tagged 2 moved as one body. A threshold shift is the vacuum step of a blank, which is the same stack with a layer of HfO₂, less this stack's. The learned potential is poor for open 4f shells, so it melted Y in place of Dy, and only the DFT relaxation tells the two apart. There Dy is trivalent, with its 4f electrons held in the core, so their levels are left out of the gap. The learned potential is poor for open 4f shells, so it melted Y in place of Gd, and only the DFT relaxation tells the two apart. There Gd is trivalent, with its 4f electrons held in the core, so their levels are left out of the gap. Our DFT code has no PAW file of Eu, Gd or Yb with 4f in the core, so VASP calculated these cells. The undoped ones are our DFT code's.", "check_against_measurements": "This method missed its check: for six elements, differences between mean shifts were 0.32 V off, where 0.25 was allowed and predicting no change gives 0.44. That supports a large change's direction, and not its size. The other quantities are unchecked. Measured with Dy alone, in other stacks: about −0.25 V from a 1 nm cap, of which an unknown share reached the interface (Van Elshocht et al., Journal of Vacuum Science and Technology B 27, 209, 2009). Measured with Gd alone, in other stacks: about −0.35 V from a cap of unknown dose, though +0.11 V without the gate's silicon overlayer (Caraveo-Frescas et al., Applied Physics Letters, 2012).", "limits": "There is no silicon channel, gate metal or fixed charge, and the layer was put at the interface by hand. The potentials have no explicit long-range electrostatics. PET-MAD's energies favour large dipoles more than r²SCAN's do, so it probably exaggerates differences between layers. The slab's free faces can set its gap. The melt's height is fixed by an assumed volume for each oxide, which the added thickness mostly repeats.", "note": "This is one small glass. Its step scatters from glass to glass by 0.6 to 1.2 V, depending on the layer, so only the mean of many is a prediction. A state's shares are of its weight inside VASP's PAW spheres, and another division would give other shares.", "caution": "Some of these results are doubtful; see the notes after them.", "zero_of_the_shifts": "The blank only adds HfO₂ to HfO₂, which should shift nothing, yet its vacuum step lies 0.26 ± 0.05 V from that of the stack with no layer, for an unknown cause. So the zero of these shifts is unsure by about that much, and those from the blank were mostly more negative than the measured ones.", "threshold_shift_of_all_cells_V": {"mean": -0.397, "standard_error": 0.07, "cells": 128, "mean_from_the_stack_with_no_layer": -0.133}, "r2SCAN": {"vacuum_step_hafnia_less_silica_eV": -1.535, "slab_gap_eV": 4.025, "highest_filled_state_shares": {"Si": 0.0, "O": 0.87, "Hf": 0.01, "Gd": 0.01, "Dy": 0.12}, "lowest_empty_state_shares": {"Si": 0.01, "O": 0.19, "Hf": 0.65, "Gd": 0.13, "Dy": 0.02}, "threshold_shift_V": 0.055, "largest_force_left_eV_per_angstrom": 0.071, "dopants": {"Dy": {"effective_coordination_number": 5.01, "oxygen_bond_angstrom": 2.249, "share_of_its_oxygens_on_Si": 0.68, "share_of_its_oxygens_on_Hf": 0.32}, "Gd": {"effective_coordination_number": 5.64, "oxygen_bond_angstrom": 2.32, "share_of_its_oxygens_on_Si": 0.6, "share_of_its_oxygens_on_Hf": 0.45}}, "Si_O_Si_bridges": 39, "oxygens_on_one_Si": 17, "O_O_bonds": 0}, "structure_from_the_learned_potentials": {"cell_angstrom": [10.5, 10.5, 29.0], "elements": "Si O Si O O O O O O Si O O Si O O O Si O O O Si O O O Si O O O O O Si O Si Si Si Si Si Si O O O O O Si Si O O O Si O O Si O Si Si O O Si O Si O O O O Si O O O O O Si O O Hf O O O O O O O O Hf Hf O Hf O O Hf O O O O O O O O O Hf Hf Hf Hf Hf Hf Hf O Hf O O O O O Hf Hf Hf Hf O O O Hf O O O Hf O O O Hf O O O O O Hf Hf O O O O Hf O Hf O O O Gd Dy Dy Dy Gd O O O O Dy O O Gd O O O Gd O O", "tags": "00101001100001000111111100000101000011100011011011010110011001000110111021122122111211212121211222121211122111121121221122221122221212211212122111111111111111111111", "positions_angstrom": [[4.132, 8.754, 5.793], [2.688, 8.373, 5.092], [0.621, 8.897, 12.477], [7.721, 10.191, 6.155], [0.438, 0.0, 12.665], [3.812, 10.216, 6.401], [1.936, 1.716, 5.912], [3.777, 3.224, 9.937], [8.485, 10.332, 11.181], [5.612, 3.394, 6.505], [0.353, 2.418, 8.002], [10.269, 0.332, 6.508], [8.254, 7.881, 8.329], [9.33, 2.913, 10.156], [8.756, 3.938, 7.764], [3.432, 5.638, 8.212], [9.342, 2.672, 8.595], [4.39, 1.509, 12.815], [3.052, 5.916, 11.977], [7.729, 2.896, 12.67], [3.24, 7.459, 11.48], [6.294, 4.263, 10.579], [2.488, 2.745, 14.28], [1.406, 6.136, 9.704], [0.407, 1.832, 6.463], [3.043, 1.366, 8.181], [9.001, 9.326, 8.312], [4.945, 4.82, 6.082], [0.233, 7.231, 5.413], [2.051, 8.474, 11.847], [9.237, 6.753, 5.852], [3.516, 7.674, 9.886], [8.638, 3.799, 6.137], [2.546, 6.866, 8.836], [3.883, 5.871, 6.657], [1.753, 7.31, 5.939], [8.482, 8.755, 11.161], [6.877, 4.184, 12.114], [5.812, 1.784, 10.429], [9.83, 2.774, 5.636], [2.514, 5.866, 5.761], [5.71, 3.415, 8.11], [2.923, 0.165, 14.767], [3.625, 1.555, 14.265], [7.04, 8.724, 5.935], [7.756, 5.567, 12.342], [7.845, 1.616, 16.218], [8.46, 1.379, 8.117], [5.434, 3.206, 9.702], [1.498, 2.256, 10.415], [4.424, 7.41, 6.681], [7.662, 6.755, 13.432], [5.634, 8.903, 5.131], [5.761, 8.892, 12.806], [0.901, 3.275, 14.173], [9.16, 6.843, 7.474], [8.917, 5.226, 5.424], [2.845, 1.796, 9.728], [7.99, 7.762, 9.934], [3.354, 1.25, 6.613], [6.888, 8.104, 7.457], [9.903, 8.158, 11.666], [7.098, 3.296, 5.84], [4.581, 2.198, 6.101], [8.854, 0.055, 7.267], [3.528, 0.572, 10.553], [5.377, 4.673, 15.921], [1.863, 7.658, 7.558], [7.356, 8.199, 12.471], [4.583, 7.801, 12.433], [4.874, 0.854, 11.391], [8.114, 7.74, 5.189], [9.188, 1.516, 23.854], [7.196, 1.5, 18.159], [0.127, 1.406, 19.704], [6.379, 1.514, 23.904], [9.189, 5.018, 23.852], [8.108, 8.494, 20.285], [1.449, 3.265, 22.093], [3.945, 8.514, 23.855], [5.578, 10.496, 18.286], [0.062, 8.661, 19.553], [1.559, 8.359, 18.268], [10.484, 10.263, 23.481], [2.772, 3.494, 17.937], [9.568, 2.937, 16.404], [3.94, 1.521, 23.85], [5.618, 2.647, 18.255], [7.817, 1.515, 22.381], [5.314, 8.435, 19.829], [3.98, 6.764, 21.896], [2.782, 10.173, 18.023], [9.195, 8.516, 23.855], [8.163, 5.032, 20.228], [2.598, 6.274, 15.121], [3.936, 5.018, 23.856], [6.378, 5.014, 23.906], [3.974, 3.272, 21.895], [1.542, 5.088, 18.685], [5.234, 6.765, 23.481], [6.833, 8.651, 18.529], [2.568, 5.016, 22.379], [9.422, 3.406, 19.835], [9.293, 6.711, 19.701], [4.106, 6.761, 19.814], [6.7, 3.265, 22.092], [10.486, 6.765, 23.477], [8.403, 3.132, 18.154], [0.324, 3.467, 18.187], [8.186, 4.249, 15.703], [0.498, 4.24, 15.438], [9.226, 3.264, 21.898], [4.66, 4.16, 17.686], [1.658, 1.743, 18.41], [7.816, 5.015, 22.381], [4.005, 10.187, 19.714], [9.228, 10.264, 21.897], [1.13, 5.016, 23.902], [0.906, 8.74, 16.495], [9.402, 10.285, 19.872], [1.129, 1.514, 23.908], [6.386, 8.516, 23.907], [6.703, 10.264, 22.089], [5.229, 3.265, 23.479], [0.514, 1.248, 16.852], [2.792, 8.55, 20.159], [6.704, 6.766, 22.094], [5.236, 10.263, 23.479], [1.453, 10.266, 22.093], [3.979, 10.262, 21.898], [8.227, 10.152, 18.241], [9.229, 6.766, 21.895], [8.04, 7.016, 18.131], [2.572, 8.516, 22.381], [2.565, 1.516, 22.382], [2.862, 1.31, 20.091], [2.814, 5.189, 20.238], [1.455, 6.767, 22.087], [0.638, 3.825, 12.695], [10.48, 3.264, 23.481], [0.286, 6.549, 17.979], [7.821, 8.515, 22.382], [1.136, 8.514, 23.904], [0.136, 5.098, 20.111], [2.836, 6.754, 18.189], [7.14, 6.196, 16.26], [4.25, 5.795, 13.966], [0.581, 6.727, 15.401], [1.735, 4.419, 10.895], [4.718, 9.935, 16.115], [5.615, 4.183, 13.154], [8.762, 6.838, 14.594], [5.934, 8.172, 16.827], [8.026, 1.501, 20.17], [6.644, 2.959, 14.796], [5.692, 9.998, 11.644], [10.302, 2.047, 14.429], [0.756, 10.417, 15.028], [5.651, 9.505, 14.251], [5.348, 5.653, 18.743], [4.806, 1.721, 15.388], [9.564, 1.678, 11.874], [6.264, 6.734, 14.248], [0.589, 8.384, 14.0]]}, "structure_after_r2SCAN": {"cell_angstrom": [10.5, 10.5, 29.0], "elements": "Si O Si O O O O O O Si O O Si O O O Si O O O Si O O O Si O O O O O Si O Si Si Si Si Si Si O O O O O Si Si O O O Si O O Si O Si Si O O Si O Si O O O O Si O O O O O Si O O Hf O O O O O O O O Hf Hf O Hf O O Hf O O O O O O O O O Hf Hf Hf Hf Hf Hf Hf O Hf O O O O O Hf Hf Hf Hf O O O Hf O O O Hf O O O Hf O O O O O Hf Hf O O O O Hf O Hf O O O Gd Dy Dy Dy Gd O O O O Dy O O Gd O O O Gd O O", "tags": "00101001100001000111111100000101000011100011011011010110011001000110111021122122111211212121211222121211122111121121221122221122221212211212122111111111111111111111", "positions_angstrom": [[4.132, 8.754, 5.793], [2.688, 8.373, 5.092], [0.802, 8.688, 12.375], [7.721, 10.191, 6.155], [0.714, -0.203, 12.53], [3.812, 10.216, 6.401], [1.936, 1.716, 5.912], [3.863, 3.071, 10.002], [8.663, 10.226, 11.2], [5.612, 3.394, 6.505], [0.353, 2.418, 8.002], [10.269, 0.332, 6.508], [8.254, 7.881, 8.329], [9.406, 2.913, 10.152], [8.756, 3.938, 7.764], [3.432, 5.638, 8.212], [9.342, 2.672, 8.595], [4.68, 1.316, 12.671], [3.329, 5.692, 11.784], [8.004, 2.707, 12.61], [3.456, 7.272, 11.394], [6.455, 4.055, 10.539], [2.849, 2.641, 14.12], [1.432, 6.159, 9.745], [0.407, 1.832, 6.463], [3.043, 1.366, 8.181], [9.001, 9.326, 8.312], [4.945, 4.82, 6.082], [0.233, 7.231, 5.413], [2.265, 8.211, 11.901], [9.237, 6.753, 5.852], [3.612, 7.643, 9.815], [8.638, 3.799, 6.137], [2.546, 6.866, 8.836], [3.883, 5.871, 6.657], [1.753, 7.31, 5.939], [8.652, 8.652, 11.114], [7.13, 3.968, 12.032], [5.916, 1.579, 10.233], [9.83, 2.774, 5.636], [2.514, 5.866, 5.761], [5.71, 3.415, 8.11], [3.199, 0.021, 14.602], [3.931, 1.394, 14.119], [7.04, 8.724, 5.935], [7.971, 5.379, 12.217], [8.279, 1.378, 16.036], [8.46, 1.379, 8.117], [5.516, 3.066, 9.676], [1.553, 2.078, 10.462], [4.424, 7.41, 6.681], [7.872, 6.555, 13.32], [5.634, 8.903, 5.131], [5.975, 8.694, 12.655], [1.27, 3.184, 14.058], [9.16, 6.843, 7.474], [8.917, 5.226, 5.424], [2.911, 1.654, 9.759], [8.036, 7.704, 9.919], [3.354, 1.25, 6.613], [6.888, 8.104, 7.457], [10.1, 8.028, 11.486], [7.098, 3.296, 5.84], [4.581, 2.198, 6.101], [8.854, 0.055, 7.267], [3.629, 0.394, 10.494], [5.669, 4.417, 15.777], [1.863, 7.658, 7.558], [7.573, 8.027, 12.402], [4.822, 7.574, 12.31], [5.046, 0.632, 11.234], [8.114, 7.74, 5.189], [9.707, 1.287, 23.6], [7.665, 1.26, 17.969], [0.604, 1.171, 19.51], [6.898, 1.284, 23.65], [9.708, 4.789, 23.597], [8.6, 8.283, 20.055], [1.968, 3.036, 21.838], [4.463, 8.285, 23.601], [6.057, 10.314, 18.162], [0.549, 8.453, 19.328], [2.039, 8.12, 18.058], [11.002, 10.034, 23.226], [3.195, 3.245, 17.717], [9.943, 2.746, 16.233], [4.458, 1.292, 23.596], [6.112, 2.444, 17.981], [8.335, 1.286, 22.127], [5.791, 8.214, 19.624], [4.499, 6.535, 21.641], [3.262, 9.92, 17.808], [9.714, 8.288, 23.6], [8.666, 4.82, 19.98], [2.837, 6.099, 14.917], [4.455, 4.789, 23.601], [6.897, 4.785, 23.651], [4.493, 3.043, 21.641], [2.009, 4.864, 18.461], [5.752, 6.536, 23.226], [7.304, 8.458, 18.331], [3.086, 4.787, 22.125], [9.914, 3.204, 19.619], [9.779, 6.507, 19.455], [4.596, 6.553, 19.565], [7.218, 3.036, 21.837], [11.005, 6.536, 23.222], [8.867, 2.876, 17.984], [0.784, 3.246, 18.026], [8.525, 4.016, 15.593], [0.858, 4.073, 15.374], [9.744, 3.035, 21.643], [5.065, 3.931, 17.557], [2.086, 1.53, 18.207], [8.335, 4.786, 22.126], [4.475, 9.958, 19.504], [9.747, 10.034, 21.642], [1.648, 4.787, 23.648], [1.364, 8.525, 16.321], [9.884, 10.061, 19.633], [1.648, 1.285, 23.654], [6.904, 8.288, 23.652], [7.221, 10.035, 21.834], [5.747, 3.036, 23.224], [0.887, 1.049, 16.706], [3.281, 8.307, 19.929], [7.223, 6.537, 21.84], [5.755, 10.034, 23.225], [1.971, 10.036, 21.838], [4.498, 10.033, 21.643], [8.704, 9.931, 18.01], [9.748, 6.538, 21.64], [8.516, 6.844, 17.918], [3.09, 8.287, 22.126], [3.084, 1.287, 22.127], [3.341, 1.081, 19.854], [3.349, 4.943, 19.968], [1.974, 6.538, 21.832], [0.98, 3.871, 12.65], [10.998, 3.035, 23.227], [0.748, 6.337, 17.793], [8.339, 8.286, 22.128], [1.654, 8.285, 23.649], [0.635, 4.895, 19.894], [3.313, 6.525, 17.966], [7.396, 5.971, 16.155], [4.491, 5.534, 13.789], [0.839, 6.538, 15.275], [1.861, 4.344, 10.758], [5.022, 9.76, 15.994], [5.886, 3.939, 13.086], [8.976, 6.608, 14.474], [6.321, 8.008, 16.689], [8.507, 1.249, 19.954], [6.965, 2.74, 14.702], [5.85, 9.758, 11.45], [10.683, 1.934, 14.249], [1.035, 10.225, 14.873], [5.891, 9.332, 14.084], [5.858, 5.493, 18.46], [5.112, 1.529, 15.248], [9.885, 1.55, 11.774], [6.466, 6.516, 14.124], [0.636, 8.19, 13.894]]}, "notes_on_the_results": {"known_limit": "Where our DFT code holds a lanthanide's 4f shell in the core, it uses pslibrary's PAW files with an added f projector. That projector was set by agreement with VASP, so a repeat in VASP isn't wholly independent. "}, "run_times": ["melt and quench of 2 cells with the learned potential PET-MAD, 64 runs (164 atoms): 2,118 to 5,476 s each on 4 vCPUs (AMD EPYC, Intel Xeon).", "r²SCAN relaxation in VASP, 128 runs (164 atoms): 1,031 to 5,583 s each on 16 vCPUs (AMD EPYC, Intel Xeon).", "HSE06 single point in VASP, 4 runs (164 atoms): 1,487 to 2,239 s each on 16 vCPUs (AMD EPYC)."]}